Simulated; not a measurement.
{"formula": "Ba6Bi2AsN", "space_group": "P2_1/c", "property": "electric field gradients and quadrupole couplings", "method": {"name": "r²SCAN+rVV10", "program": "dft", "known_error": "In our tests on 74 crystals, 83 quadrupole couplings of various elements lay typically 10% from the measured ones, and within 25% four times in five, though small ones can be far off."}, "notes": ["The gradients are for atoms at rest. Vzz is the tensor's principal value of largest size. A coupling is the size of eQVzz/h, for the isotope's tabulated quadrupole moment Q (Stone, IAEA, INDC(NDS)-0833, 2021, and for Bi arXiv:2503.19488). A site's number counts its element's sites in the structure's order. The gradients are calculated with harder PAW data than usual, which can change the gradients at elements other than Bi by about a tenth.", "Spin–orbit coupling is left out, which can move the gradients at and beside Bi. In our tests it moved some heavy elements' by next to nothing, and Bi's in Bi₂Se₃ by over half."], "caution": "Some of these results are doubtful; see the notes after them.", "values": {"sites": {"Ba1": {"Vzz_1e21_V_per_m2": -24.2, "asymmetry": 0.34, "isotope": "137Ba", "quadrupole_coupling_size_MHz": 138, "highest_NQR_line_MHz": 70.5}, "Ba2": {"Vzz_1e21_V_per_m2": -22.6, "asymmetry": 0.03, "isotope": "137Ba", "quadrupole_coupling_size_MHz": 129, "highest_NQR_line_MHz": 64.5}, "Ba3": {"Vzz_1e21_V_per_m2": -21.6, "asymmetry": 0.1, "isotope": "137Ba", "quadrupole_coupling_size_MHz": 123, "highest_NQR_line_MHz": 61.8}, "Bi": {"Vzz_1e21_V_per_m2": -10.2, "asymmetry": 0.94, "Vzz_axis": "at 40° to its shortest bond (to Ba)", "isotope": "209Bi", "quadrupole_coupling_size_MHz": 104, "highest_NQR_line_MHz": 16.1}, "As": {"Vzz_1e21_V_per_m2": 2.18, "asymmetry": 0.5, "isotope": "75As", "quadrupole_coupling_size_MHz": 16.4, "highest_NQR_line_MHz": 8.53}, "N": {"Vzz_1e21_V_per_m2": 0.46, "asymmetry": 0.5, "isotope": "14N", "quadrupole_coupling_size_MHz": 0.228, "highest_NQR_line_MHz": 0.199}}}, "structure": {"cell": {"a": 8.05, "b": 8.342, "c": 14.088, "beta": 124.58}, "sites": [["Ba", "4e", 0.188, 0.024, 0.2671], ["Ba", "4e", 0.2586, 0.6859, 0.0412], ["Ba", "4e", 0.3601, 0.2175, 0.0433], ["Bi", "4e", 0.2657, 0.0538, 0.7505], ["As", "2a", 0, 0, 0], ["N", "2d", 0.5, 0, 0.5]], "relaxed_in": "r²SCAN+rVV10", "starting_structure": "a calculated one from the Alexandria database"}, "ground_state": {"method": "r²SCAN+rVV10", "program": "dft", "energy_above_hull_meV_per_atom": 80, "magnetic_order": "none"}, "notes_on_the_results": {"notes": ["By Löwdin's projections, Bi's p orbital along the axis of Vzz holds 1.31 electrons, and the two across it 1.31 each on average. These counts move charge from anions to cations, so they compare only between sites with like neighbours, and to about 0.03 electron. In our tests an imbalance of under 0.2 electron followed the gradient poorly.", "Where the asymmetry is near 1, Vzz's sign and axis say little.", "The remaining notes are on the crystal's structure and ground state.", "Spin–orbit coupling narrows the gap in r²SCAN+rVV10 little, if at all. In our tests on such compounds of Pb, Bi or Po, that gap was typically 20 to 30% narrower than HSE06's, which may itself be too wide."]}, "run_times": {"this_property": ["r²SCAN+rVV10 single point with electric field gradients (20 atoms, 60 k-points, 800 eV cutoff): 73 s on 16 vCPUs (AMD EPYC).", "r²SCAN+rVV10 single point (20 atoms, 60 k-points): 35 s on 16 vCPUs (AMD EPYC).", "Together these used 29 vCPU-minutes."]}}